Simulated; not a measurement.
{"material": "amorphous HfO₂ on Si₃Ge", "family": "amorphous insulators on silicon, germanium and other cubic channels", "design": {"channel": "Si3Ge", "host": "Hf", "guest": null, "share": 0.5, "nitrogen": 0}, "what": "one periodic stack of amorphous HfO₂ and Si₃Ge(001), with two interfaces", "formula": "Hf38Ge24O92Si64", "method": "A stack is periodic, with two abrupt interfaces on Si₃Ge(001), and has no native oxide, interlayer, hydrogen or fixed charge. The insulator has just enough extra anions to take the electrons of the faces' cut bonds. The channel is an unstrained, ordered cell of eight atoms, and not a random alloy. The insulator was melted and quenched between the faces by the learned potential PET-MAD, with every mass set to 25 u, under restraints that keep the channel whole, its back bonds free of anions, the anions apart and the film unpolarised. Then r²SCAN relaxed it for up to about eight steps at one k-point, with the channel's inner planes held, and lined up the two sides by the potentials at their atoms. The insulator's edges are medians over 6 cells of the glass alone, which PET-MAD quenched and r²SCAN relaxed. They are from PBE0 with 1/ε∞ of exact exchange, in one snapshot of PET-MAD's zero-point and 300 K vibrations. The channel's edges are HSE06's at r²SCAN's lattice, with the valence edge raised as spin–orbit coupling raises r²SCAN's. The code is our DFT code, but for the channel's lattice and spin–orbit shift and the glass's ε∞, which are VASP's.", "check_against_measurements": {"summary": "This method failed its check, against internal photoemission from one group on 12 channels and photoemission from seven groups on silicon. Between channels, a change in the insulator's conduction edge over the channel's valence edge was 0.68 eV off (root mean square), where 0.5 was allowed and predicting no change gives 0.70. A change of insulator was 0.69 eV off for electrons, against 0.64, and 0.87 for holes, against 0.92. Without silica, both were about twice as far off as predicting no change. Against internal photoemission, the conduction edges of insulators other than silica lay 0.5 eV too low on silicon, on average, and 0.5 eV too high on germanium. Barriers for holes were 0.7 eV too high on average, and Al₂O₃'s and HfO₂'s on silicon 0.9 to 2.3 eV too high. Nine of the alloy channels weren't compared, SiGe among them. The channel's gap, which the barrier for electrons subtracts, is unchecked, as are the density, the permittivity and the bonds.", "properties": {}}, "caveats": ["The potential feels no long-range field, and it sets where the ions near the interface end up, and so the interface's dipole. Melting eight pairs again in r²SCAN moved their mean barriers by up to 0.7 eV, and the standard errors leave that out.", "A stack has a gap if r²SCAN gives it over 0.3 eV at its one k-point. The others are averaged in, and the mean is unsound if they are the majority.", "By our own rule, a cell is partly crystallised if its cations' strongest Bragg peak is over half a perfect crystal's. Glassy ones have 0.15 to 0.4 of it, and some lie between.", "The hybrid's gaps of these glasses can miss those of real films by about 2 eV either way. Silica's is 9.9 eV against a measured 8.9 (Afanas'ev and Stesmans, 2000)."], "against_photoemission": "This very pair wasn't compared. In the check's HfO₂ on Si, the insulator's conduction edge over the channel's valence edge is 0.65 eV below the median of 3 series of measurements (whose values span 0.1 eV), and the barrier for holes is 1.12 eV above the median of 6 series of measurements (whose values span 0.6 eV). This design may miss by another amount.", "this_stack": {"electron_barrier_ev": 1.856, "hole_barrier_ev": 3.463, "r2scan_gap_at_one_k_point_ev": 0.786}, "mean_of_all_stacks": {"electron_barrier_ev": 1.704, "hole_barrier_ev": 3.613, "percent_with_a_gap": 100.0}, "partly_crystallised": false, "strongest_bragg_peak_of_the_cations": 0.222, "mean_atom_of_the_channel_faces": {"bonds_to_insulator_anions": 2.0, "bonds_to_insulator_cations": 0.0, "bonds_along_the_face": 0.0, "share_with_under_four_bonds": 0.0}, "largest_force_left_ev_angstrom": 0.15, "quench_ps": 13.8, "structure_from_learned_potential": {"lattice_angstrom": [[10.99, 0.0, 0.0], [0.0, 10.99, 0.0], [0.0, 0.0, 30.576]], "sites_fractional": [["Si", 0.0189, 0.0457, 0.4553], ["Si", 0.2347, 0.2381, 0.4541], ["Si", 0.0479, 0.5538, 0.459], ["Si", 0.2497, 0.7535, 0.4431], ["Si", 0.4592, 0.9432, 0.4579], ["Si", 0.7462, 0.2563, 0.4559], ["Si", 0.5284, 0.5336, 0.4566], ["Si", 0.7345, 0.7311, 0.4485], ["Ge", 0.1239, 0.3841, 0.4111], ["Si", 0.3766, 0.1178, 0.4127], ["Ge", 0.1138, 0.8869, 0.4075], ["Si", 0.3835, 0.6259, 0.4052], ["Ge", 0.6198, 0.377, 0.4097], ["Si", 0.8709, 0.135, 0.4079], ["Ge", 0.6122, 0.8658, 0.4058], ["Si", 0.8886, 0.6295, 0.4089], ["Si", 0.9988, 0.2558, 0.3621], ["Ge", 0.2519, 0.0037, 0.3614], ["Si", 0.9987, 0.7545, 0.3605], ["Ge", 0.2532, 0.4983, 0.3611], ["Si", 0.4971, 0.2464, 0.3636], ["Ge", 0.7491, 0.0001, 0.3624], ["Si", 0.4979, 0.7468, 0.3575], ["Ge", 0.7549, 0.5011, 0.3627], ["Si", 0.1236, 0.1264, 0.3145], ["Si", 0.3764, 0.3736, 0.3145], ["Si", 0.1236, 0.6264, 0.3145], ["Si", 0.3764, 0.8736, 0.3145], ["Si", 0.6236, 0.1264, 0.3145], ["Si", 0.8764, 0.3736, 0.3145], ["Si", 0.6236, 0.6264, 0.3145], ["Si", 0.8764, 0.8736, 0.3145], ["Si", 0.9986, 0.0014, 0.2706], ["Si", 0.2514, 0.2486, 0.2706], ["Si", 0.9986, 0.5014, 0.2706], ["Si", 0.2514, 0.7486, 0.2706], ["Si", 0.4986, 0.0014, 0.2706], ["Si", 0.7514, 0.2486, 0.2706], ["Si", 0.4986, 0.5014, 0.2706], ["Si", 0.7514, 0.7486, 0.2706], ["Ge", 0.1236, 0.3736, 0.2256], ["Si", 0.3764, 0.1264, 0.2256], ["Ge", 0.1236, 0.8736, 0.2256], ["Si", 0.3764, 0.6264, 0.2256], ["Ge", 0.6236, 0.3736, 0.2256], ["Si", 0.8764, 0.1264, 0.2256], ["Ge", 0.6236, 0.8736, 0.2256], ["Si", 0.8764, 0.6264, 0.2256], ["Si", 0.9986, 0.2486, 0.1797], ["Ge", 0.2514, 0.0014, 0.1797], ["Si", 0.9986, 0.7486, 0.1797], ["Ge", 0.2514, 0.5014, 0.1797], ["Si", 0.4986, 0.2486, 0.1797], ["Ge", 0.7514, 0.0014, 0.1797], ["Si", 0.4986, 0.7486, 0.1797], ["Ge", 0.7514, 0.5014, 0.1797], ["Si", 0.1236, 0.1264, 0.1348], ["Si", 0.3764, 0.3736, 0.1348], ["Si", 0.1236, 0.6264, 0.1348], ["Si", 0.3764, 0.8736, 0.1348], ["Si", 0.6236, 0.1264, 0.1348], ["Si", 0.8764, 0.3736, 0.1348], ["Si", 0.6236, 0.6264, 0.1348], ["Si", 0.8764, 0.8736, 0.1348], ["Si", 0.0024, 0.9978, 0.0916], ["Si", 0.2507, 0.25, 0.0897], ["Si", 0.9982, 0.4976, 0.0903], ["Si", 0.2589, 0.7414, 0.0918], ["Si", 0.5051, 0.9979, 0.0922], ["Si", 0.7563, 0.2425, 0.0918], ["Si", 0.4934, 0.5035, 0.0897], ["Si", 0.7467, 0.7491, 0.0907], ["Ge", 0.1172, 0.366, 0.0426], ["Si", 0.3868, 0.1272, 0.0501], ["Ge", 0.1309, 0.8675, 0.0513], ["Si", 0.3782, 0.6297, 0.0403], ["Ge", 0.6153, 0.3627, 0.0526], ["Si", 0.8821, 0.1174, 0.0455], ["Ge", 0.62, 0.8688, 0.0442], ["Si", 0.8629, 0.6172, 0.0482], ["Si", 0.9689, 0.2604, 0.9983], ["Ge", 0.2764, 0.9845, 0.009], ["Si", 0.9981, 0.7418, 0.0129], ["Ge", 0.2155, 0.5242, 0.9972], ["Si", 0.5246, 0.2257, 0.0039], ["Ge", 0.7389, 0.0111, 0.9987], ["Si", 0.4813, 0.7746, 0.995], ["Ge", 0.744, 0.469, 0.0037], ["O", 0.093, 0.2477, 0.8657], ["O", 0.7745, 0.9925, 0.9399], ["Hf", 0.901, 0.8596, 0.9182], ["O", 0.1791, 0.7716, 0.7006], ["Hf", 0.4313, 0.2193, 0.6379], ["Hf", 0.564, 0.3459, 0.9048], ["O", 0.6159, 0.7163, 0.853], ["O", 0.0023, 0.223, 0.9474], ["O", 0.3042, 0.7679, 0.778], ["O", 0.1604, 0.6538, 0.4691], ["Hf", 0.4782, 0.5407, 0.6574], ["Hf", 0.1838, 0.8541, 0.8736], ["O", 0.9206, 0.2308, 0.7597], ["Hf", 0.1396, 0.1236, 0.9136], ["Hf", 0.0655, 0.1737, 0.7981], ["O", 0.2453, 0.1409, 0.7995], ["Hf", 0.9911, 0.5343, 0.8023], ["O", 0.9238, 0.8402, 0.9839], ["O", 0.9222, 0.4549, 0.9278], ["Hf", 0.3018, 0.4592, 0.8761], ["O", 0.0889, 0.5276, 0.8611], ["O", 0.3454, 0.8467, 0.4697], ["Hf", 0.6602, 0.214, 0.5584], ["O", 0.3433, 0.3371, 0.7456], ["O", 0.6696, 0.4779, 0.952], ["O", 0.6459, 0.3895, 0.7873], ["O", 0.0708, 0.3084, 0.6528], ["O", 0.9053, 0.5625, 0.6597], ["O", 0.5124, 0.7352, 0.6741], ["Hf", 0.673, 0.8842, 0.5359], ["Hf", 0.1034, 0.4798, 0.6217], ["O", 0.1132, 0.6258, 0.7648], ["O", 0.6817, 0.399, 0.5541], ["O", 0.2759, 0.963, 0.7327], ["O", 0.6805, 0.1931, 0.7399], ["O", 0.0814, 0.6324, 0.9878], ["O", 0.5096, 0.858, 0.7472], ["Hf", 0.778, 0.2564, 0.7954], ["Hf", 0.004, 0.3479, 0.7145], ["O", 0.8338, 0.6876, 0.9161], ["O", 0.9119, 0.0934, 0.6645], ["O", 0.5797, 0.4362, 0.7005], ["Hf", 0.5978, 0.0193, 0.7633], ["O", 0.2298, 0.4398, 0.58], ["Hf", 0.3009, 0.1426, 0.7322], ["O", 0.6068, 0.753, 0.5696], ["O", 0.1311, 0.1378, 0.4694], ["O", 0.7319, 0.8798, 0.7692], ["O", 0.8237, 0.9169, 0.8604], ["O", 0.0695, 0.0733, 0.5922], ["O", 0.6679, 0.9909, 0.6987], ["O", 0.3754, 0.8734, 0.9821], ["O", 0.2761, 0.1313, 0.6589], ["O", 0.8779, 0.8668, 0.5762], ["O", 0.656, 0.5532, 0.6347], ["Hf", 0.6711, 0.7989, 0.7037], ["Hf", 0.4558, 0.7746, 0.819], ["Hf", 0.8884, 0.7092, 0.6075], ["O", 0.3337, 0.761, 0.868], ["O", 0.3576, 0.5922, 0.7097], ["O", 0.4831, 0.2993, 0.9611], ["Hf", 0.0883, 0.1332, 0.6507], ["O", 0.5552, 0.1547, 0.8821], ["Hf", 0.9207, 0.3179, 0.8868], ["O", 0.4567, 0.5033, 0.9025], ["O", 0.878, 0.3985, 0.8283], ["O", 0.8437, 0.3445, 0.4792], ["O", 0.8525, 0.3481, 0.0007], ["O", 0.692, 0.098, 0.8138], ["Hf", 0.8682, 0.4224, 0.5386], ["O", 0.6426, 0.6256, 0.4716], ["O", 0.5321, 0.9545, 0.5041], ["Hf", 0.7467, 0.1516, 0.6769], ["O", 0.8547, 0.6635, 0.8137], ["O", 0.3731, 0.2924, 0.8738], ["O", 0.624, 0.1244, 0.9901], ["O", 0.8228, 0.3286, 0.689], ["Hf", 0.5246, 0.3133, 0.7428], ["O", 0.9126, 0.5036, 0.7399], ["Hf", 0.8838, 0.8477, 0.8004], ["O", 0.4822, 0.5067, 0.5076], ["Hf", 0.3659, 0.7782, 0.7144], ["O", 0.12, 0.185, 0.7255], ["O", 0.4685, 0.1571, 0.7815], ["O", 0.4613, 0.2554, 0.5715], ["O", 0.3077, 0.5071, 0.8159], ["O", 0.1276, 0.4942, 0.6944], ["O", 0.2692, 0.0261, 0.8784], ["Hf", 0.7311, 0.0868, 0.8784], ["O", 0.7155, 0.0354, 0.5687], ["O", 0.5601, 0.7218, 0.9551], ["O", 0.8452, 0.226, 0.5622], ["O", 0.8836, 0.1658, 0.8454], ["O", 0.0809, 0.8069, 0.8247], ["O", 0.066, 0.67, 0.6271], ["Hf", 0.0361, 0.5841, 0.9192], ["O", 0.4886, 0.9578, 0.8251], ["Hf", 0.6563, 0.627, 0.9092], ["Hf", 0.14, 0.8527, 0.7612], ["O", 0.9537, 0.016, 0.5015], ["O", 0.4731, 0.1694, 0.7012], ["O", 0.0412, 0.9834, 0.9023], ["O", 0.0244, 0.998, 0.7872], ["O", 0.0987, 0.3838, 0.7759], ["O", 0.5108, 0.6222, 0.788], ["O", 0.968, 0.7947, 0.7418], ["O", 0.2031, 0.5004, 0.9375], ["O", 0.7495, 0.2595, 0.9042], ["Hf", 0.254, 0.4972, 0.7548], ["O", 0.0715, 0.7648, 0.914], ["O", 0.3872, 0.3787, 0.6536], ["O", 0.8003, 0.7742, 0.6602], ["O", 0.6643, 0.4838, 0.8661], ["O", 0.7758, 0.8132, 0.49], ["O", 0.6611, 0.1913, 0.4934], ["Hf", 0.9133, 0.047, 0.5621], ["O", 0.7082, 0.6348, 0.7348], ["O", 0.8085, 0.5971, 0.564], ["O", 0.4542, 0.533, 0.5917], ["O", 0.9705, 0.4236, 0.5896], ["O", 0.2942, 0.306, 0.4965], ["O", 0.6257, 0.1984, 0.6303], ["Hf", 0.37, 0.3973, 0.545], ["Hf", 0.0296, 0.6549, 0.7002], ["Hf", 0.6188, 0.5733, 0.5659], ["O", 0.9967, 0.5191, 0.5061], ["Hf", 0.6712, 0.5772, 0.8054], ["O", 0.2141, 0.0827, 0.9696], ["Hf", 0.4021, 0.1184, 0.8424], ["Hf", 0.7584, 0.5036, 0.69]]}, "structure_after_r2scan": {"lattice_angstrom": [[10.99, 0.0, 0.0], [0.0, 10.99, 0.0], [0.0, 0.0, 30.576]], "sites_fractional": [["Si", 0.0211, 0.046, 0.4538], ["Si", 0.2386, 0.238, 0.4504], ["Si", 0.0501, 0.5522, 0.4548], ["Si", 0.2499, 0.7547, 0.4382], ["Si", 0.4559, 0.9498, 0.4512], ["Si", 0.7531, 0.2632, 0.453], ["Si", 0.5265, 0.5359, 0.4517], ["Si", 0.7321, 0.7372, 0.4448], ["Ge", 0.1258, 0.3842, 0.4092], ["Si", 0.3766, 0.1205, 0.4093], ["Ge", 0.1112, 0.8887, 0.4061], ["Si", 0.3832, 0.6271, 0.4021], ["Ge", 0.6188, 0.3769, 0.4083], ["Si", 0.8749, 0.137, 0.4075], ["Ge", 0.6123, 0.8707, 0.4025], ["Si", 0.8894, 0.6329, 0.4084], ["Si", 0.0005, 0.2562, 0.361], ["Ge", 0.2511, 0.0039, 0.3598], ["Si", 0.9987, 0.7548, 0.3593], ["Ge", 0.2534, 0.4989, 0.3593], ["Si", 0.498, 0.2474, 0.3617], ["Ge", 0.7521, 0.0039, 0.3613], ["Si", 0.4988, 0.7476, 0.3557], ["Ge", 0.7554, 0.503, 0.3622], ["Si", 0.1236, 0.1264, 0.3145], ["Si", 0.3764, 0.3736, 0.3145], ["Si", 0.1236, 0.6264, 0.3145], ["Si", 0.3764, 0.8736, 0.3145], ["Si", 0.6236, 0.1264, 0.3145], ["Si", 0.8764, 0.3736, 0.3145], ["Si", 0.6236, 0.6264, 0.3145], ["Si", 0.8764, 0.8736, 0.3145], ["Si", 0.9986, 0.0014, 0.2706], ["Si", 0.2514, 0.2486, 0.2706], ["Si", 0.9986, 0.5014, 0.2706], ["Si", 0.2514, 0.7486, 0.2706], ["Si", 0.4986, 0.0014, 0.2706], ["Si", 0.7514, 0.2486, 0.2706], ["Si", 0.4986, 0.5014, 0.2706], ["Si", 0.7514, 0.7486, 0.2706], ["Ge", 0.1236, 0.3736, 0.2256], ["Si", 0.3764, 0.1264, 0.2256], ["Ge", 0.1236, 0.8736, 0.2256], ["Si", 0.3764, 0.6264, 0.2256], ["Ge", 0.6236, 0.3736, 0.2256], ["Si", 0.8764, 0.1264, 0.2256], ["Ge", 0.6236, 0.8736, 0.2256], ["Si", 0.8764, 0.6264, 0.2256], ["Si", 0.9986, 0.2486, 0.1797], ["Ge", 0.2514, 0.0014, 0.1797], ["Si", 0.9986, 0.7486, 0.1797], ["Ge", 0.2514, 0.5014, 0.1797], ["Si", 0.4986, 0.2486, 0.1797], ["Ge", 0.7514, 0.0014, 0.1797], ["Si", 0.4986, 0.7486, 0.1797], ["Ge", 0.7514, 0.5014, 0.1797], ["Si", 0.1236, 0.1264, 0.1348], ["Si", 0.3764, 0.3736, 0.1348], ["Si", 0.1236, 0.6264, 0.1348], ["Si", 0.3764, 0.8736, 0.1348], ["Si", 0.6236, 0.1264, 0.1348], ["Si", 0.8764, 0.3736, 0.1348], ["Si", 0.6236, 0.6264, 0.1348], ["Si", 0.8764, 0.8736, 0.1348], ["Si", 0.0002, 0.9992, 0.0907], ["Si", 0.2509, 0.2496, 0.0892], ["Si", 0.9982, 0.4967, 0.0893], ["Si", 0.2557, 0.7443, 0.0917], ["Si", 0.5063, 0.9979, 0.091], ["Si", 0.7543, 0.2445, 0.0906], ["Si", 0.4955, 0.5018, 0.0896], ["Si", 0.7482, 0.748, 0.0889], ["Ge", 0.1178, 0.3651, 0.0405], ["Si", 0.3865, 0.1277, 0.0485], ["Ge", 0.1286, 0.8696, 0.0495], ["Si", 0.3776, 0.6303, 0.0415], ["Ge", 0.615, 0.3636, 0.0488], ["Si", 0.8787, 0.1182, 0.0432], ["Ge", 0.6205, 0.8682, 0.0409], ["Si", 0.8667, 0.6167, 0.0451], ["Si", 0.9682, 0.2604, 0.9965], ["Ge", 0.2764, 0.9846, 0.008], ["Si", 0.0049, 0.7393, 0.0093], ["Ge", 0.2234, 0.5216, 0.9975], ["Si", 0.5205, 0.226, 0.0], ["Ge", 0.7332, 0.0165, 0.9952], ["Si", 0.4724, 0.7732, 0.9944], ["Ge", 0.748, 0.4671, 0.9999], ["O", 0.0926, 0.2428, 0.8641], ["O", 0.7688, 0.9935, 0.9356], ["Hf", 0.8835, 0.8503, 0.9157], ["O", 0.2132, 0.7637, 0.7038], ["Hf", 0.4451, 0.2154, 0.6327], ["Hf", 0.5644, 0.3383, 0.9006], ["O", 0.605, 0.7089, 0.8502], ["O", 0.0062, 0.2224, 0.9453], ["O", 0.3084, 0.7959, 0.7834], ["O", 0.162, 0.6531, 0.4633], ["Hf", 0.4889, 0.535, 0.6539], ["Hf", 0.167, 0.8519, 0.8708], ["O", 0.9271, 0.2275, 0.7565], ["Hf", 0.1396, 0.1157, 0.9118], ["Hf", 0.0697, 0.1796, 0.7984], ["O", 0.2483, 0.1494, 0.7937], ["Hf", 0.9932, 0.5299, 0.8001], ["O", 0.933, 0.8342, 0.9785], ["O", 0.9281, 0.4714, 0.9169], ["Hf", 0.3086, 0.4592, 0.8714], ["O", 0.1169, 0.5227, 0.8564], ["O", 0.3462, 0.8502, 0.463], ["Hf", 0.679, 0.2203, 0.5548], ["O", 0.353, 0.3318, 0.7414], ["O", 0.6707, 0.4704, 0.9478], ["O", 0.6552, 0.4022, 0.7796], ["O", 0.0709, 0.3123, 0.6432], ["O", 0.9062, 0.5976, 0.666], ["O", 0.5206, 0.7183, 0.6732], ["Hf", 0.658, 0.8956, 0.5299], ["Hf", 0.1225, 0.4804, 0.6189], ["O", 0.1219, 0.6137, 0.7635], ["O", 0.686, 0.4059, 0.5474], ["O", 0.2684, 0.9767, 0.7287], ["O", 0.6942, 0.2029, 0.7332], ["O", 0.0965, 0.6377, 0.9827], ["O", 0.5155, 0.8924, 0.7285], ["Hf", 0.7856, 0.2635, 0.7921], ["Hf", 0.0142, 0.3426, 0.7105], ["O", 0.7887, 0.7024, 0.9161], ["O", 0.9213, 0.0916, 0.645], ["O", 0.592, 0.4273, 0.6943], ["Hf", 0.6165, 0.0283, 0.7519], ["O", 0.2307, 0.4344, 0.572], ["Hf", 0.3069, 0.1464, 0.7256], ["O", 0.5921, 0.7574, 0.5599], ["O", 0.1347, 0.138, 0.4653], ["O", 0.7395, 0.881, 0.7618], ["O", 0.8258, 0.9167, 0.8542], ["O", 0.095, 0.0883, 0.5821], ["O", 0.7004, 0.9982, 0.6914], ["O", 0.371, 0.8744, 0.9798], ["O", 0.2887, 0.1325, 0.6514], ["O", 0.933, 0.8565, 0.5788], ["O", 0.6668, 0.5472, 0.6301], ["Hf", 0.6789, 0.8021, 0.6959], ["Hf", 0.4423, 0.7767, 0.8288], ["Hf", 0.9037, 0.6928, 0.6043], ["O", 0.3121, 0.7477, 0.8738], ["O", 0.3699, 0.5702, 0.7099], ["O", 0.4777, 0.2951, 0.956], ["Hf", 0.1034, 0.139, 0.6416], ["O", 0.5563, 0.154, 0.875], ["Hf", 0.9188, 0.3121, 0.8881], ["O", 0.4604, 0.5033, 0.8996], ["O", 0.8908, 0.3929, 0.8276], ["O", 0.8427, 0.361, 0.4756], ["O", 0.8555, 0.3501, 0.988], ["O", 0.698, 0.1032, 0.8071], ["Hf", 0.8748, 0.4297, 0.5368], ["O", 0.6398, 0.6296, 0.4645], ["O", 0.5232, 0.9701, 0.4982], ["Hf", 0.7668, 0.157, 0.6687], ["O", 0.8533, 0.6615, 0.8077], ["O", 0.3788, 0.2937, 0.8664], ["O", 0.6206, 0.1281, 0.9834], ["O", 0.8426, 0.3302, 0.6805], ["Hf", 0.5345, 0.3116, 0.7388], ["O", 0.9116, 0.4838, 0.7412], ["Hf", 0.8904, 0.8501, 0.7951], ["O", 0.4817, 0.5076, 0.5024], ["Hf", 0.3959, 0.7527, 0.7238], ["O", 0.1259, 0.1896, 0.7149], ["O", 0.4762, 0.1488, 0.7763], ["O", 0.4746, 0.2539, 0.5668], ["O", 0.3384, 0.5119, 0.8112], ["O", 0.1343, 0.4845, 0.6922], ["O", 0.258, 0.0237, 0.8703], ["Hf", 0.7306, 0.0832, 0.8724], ["O", 0.7353, 0.0331, 0.5627], ["O", 0.5357, 0.7151, 0.9521], ["O", 0.8596, 0.2455, 0.5606], ["O", 0.8845, 0.1661, 0.8429], ["O", 0.0771, 0.8089, 0.8189], ["O", 0.0931, 0.6651, 0.6306], ["Hf", 0.0652, 0.5742, 0.9162], ["O", 0.4818, 0.95, 0.8282], ["Hf", 0.6322, 0.617, 0.9084], ["Hf", 0.1514, 0.867, 0.7577], ["O", 0.9602, 0.0137, 0.5008], ["O", 0.4853, 0.1686, 0.6964], ["O", 0.0413, 0.9737, 0.9028], ["O", 0.027, 0.0044, 0.7833], ["O", 0.1076, 0.3739, 0.7745], ["O", 0.5119, 0.675, 0.7761], ["O", 0.9838, 0.7992, 0.7355], ["O", 0.2215, 0.4879, 0.9373], ["O", 0.7461, 0.2567, 0.9], ["Hf", 0.2599, 0.4843, 0.7543], ["O", 0.0425, 0.7474, 0.9022], ["O", 0.3934, 0.3733, 0.6477], ["O", 0.7788, 0.7765, 0.6449], ["O", 0.6574, 0.4819, 0.8588], ["O", 0.7656, 0.8234, 0.4866], ["O", 0.6744, 0.1906, 0.4905], ["Hf", 0.9316, 0.0319, 0.5638], ["O", 0.7135, 0.6382, 0.7304], ["O", 0.8058, 0.6116, 0.5551], ["O", 0.4586, 0.5319, 0.5886], ["O", 0.9689, 0.4915, 0.5904], ["O", 0.3041, 0.3051, 0.4917], ["O", 0.6409, 0.1975, 0.6249], ["Hf", 0.3792, 0.3947, 0.541], ["Hf", 0.0595, 0.659, 0.6982], ["Hf", 0.6231, 0.5796, 0.5631], ["O", 0.0088, 0.5125, 0.5028], ["Hf", 0.6668, 0.5923, 0.8007], ["O", 0.2228, 0.0793, 0.9654], ["Hf", 0.4005, 0.1155, 0.8366], ["Hf", 0.7692, 0.5035, 0.6894]]}, "definitions": "The barrier for holes is the channel's valence edge less the insulator's, and that for electrons is the insulator's conduction edge less the channel's. By our own rule, the glass's valence edge passes over one filled level for every 20 anions, which in oxides usually puts it 0.2 to 0.7 eV under the highest, and with nitrogen can put it further. Its conduction edge passes over up to as many empty levels that are spread over fewer than ten atoms.", "run_times": ["r²SCAN and HSE06 on the channel's crystal in our DFT code (8 atoms): 120 s on 16 vCPUs (Intel Xeon).", "melt, quench and vibrations of the glass with PET-MAD, 6 runs (99 atoms): 858 to 1,550 s each on 4 vCPUs (AMD EPYC, Intel Xeon).", "r²SCAN relaxation of the glass in our DFT code, 6 runs (99 atoms): 121 to 575 s each on 16 vCPUs (AMD EPYC, Intel Xeon).", "levels of the glass in our DFT code, once with HSE06 and twice with dielectric-dependent PBE0, 6 runs (99 atoms): 457 to 883 s each on 16 vCPUs (AMD EPYC, Intel Xeon).", "melt and quench of the insulator on the channel with PET-MAD, 10 runs (218 atoms): 655 to 1,223 s each on 16 vCPUs (AMD EPYC, Intel Xeon).", "r²SCAN relaxation of the stack in our DFT code, 10 runs (218 atoms): 172 to 884 s each on 16 vCPUs (AMD EPYC, Intel Xeon)."]}